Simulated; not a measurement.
{"material": "amorphous Ta₂Zr₂O₉ on 4H-SiC", "family": "amorphous insulators on GaN and silicon carbide", "design": {"channel": "4H-SiC", "host": "Zr", "guest": "Ta", "share": 0.5, "nitrogen": 0}, "what": "one periodic stack of amorphous Ta₂Zr₂O₉ and 4H-SiC(0001), with two interfaces", "formula": "Ta14Zr14C120H24O75Si120", "method": "Quenched from the melt with the learned potential PET-MAD, and partly relaxed in r²SCAN with the channel's inner planes held. The barriers use this stack's line-up, HSE06 edges for the channel, and dielectric-dependent PBE0 edges for the vibrating glass. The channel is two mirrored halves, whose backs are capped with hydrogen and face each other across a gap.", "check_against_measurements": {"summary": "Barriers for holes were compared with 18 photoemission values from three groups, mostly of simple oxides on GaN. A change of insulator within one group's values was 0.63 eV off, against 1.03 eV for predicting no change, but among the metal oxides alone it was hardly better than predicting no change. Barriers for electrons failed the same check (1.6 eV off, no better than no change), and oxynitrides, the interface's own dipole and the other properties are unchecked.", "properties": {"barrier for holes": {"bar": "missed, with an error in a change of 0.63 eV, where 0.5 was allowed and predicting no change gives 1.03", "least_change_taken_as_resolved": "0.65 eV"}}, "failed": {"barrier for electrons": "an error in a change of 1.63 eV, against a bar of 0.50 and 1.60 for predicting no change"}}, "known_limit": "Against 12 measured cases on GaN and SiC, ten of this method's conduction edges were within about 0.8 eV, as often high as low. MgO's was about 3 eV too low, and that of an oxide of Al and Ti 1.5 eV too high. So a change in the barrier for electrons between insulators was no better than predicting none.", "caveats": ["By our own rule, a cell is partly crystallised if its cations' strongest Bragg peak is over half a perfect crystal's. Glassy ones have 0.15 to 0.4 of it, and some lie between.", "The hybrid's gaps of these glasses can miss those of real films by about 2 eV either way. Silica's is 9.9 eV against a measured 8.9 (Afanas'ev and Stesmans, 2000), and MgO's barriers on GaN are 2.3 eV for holes and 0.1 for electrons, against a measured 1.2 and 2.8 (Supardan and colleagues, 2019)."], "quench_ps": 13.8, "partly_crystallised": false, "strongest_bragg_peak_of_the_cations": 0.335, "barriers_ev": {"electrons": 0.02, "holes": 2.399}, "r2scan_gap_at_one_k_point_ev": 2.383, "largest_force_left_ev_angstrom": 0.099, "structure_from_learned_potential": {"lattice_angstrom": [[9.228, 5.328, 0.0], [-9.228, 5.328, 0.0], [0.0, 0.0, 44.18]], "sites_fractional": [["Si", 0.0015, 0.5076, 0.6219], ["Si", 0.1679, 0.8373, 0.6208], ["Si", 0.0007, 0.008, 0.6217], ["Si", 0.1714, 0.3362, 0.6184], ["Si", 0.3325, 0.6689, 0.6201], ["Si", 0.3343, 0.1674, 0.6194], ["Si", 0.5015, 0.5022, 0.6201], ["Si", 0.6631, 0.8341, 0.6197], ["Si", 0.5004, 0.0024, 0.6209], ["Si", 0.6718, 0.3397, 0.6219], ["Si", 0.8349, 0.6737, 0.6181], ["Si", 0.8326, 0.1699, 0.6215], ["C", 0.1668, 0.6696, 0.6064], ["C", 0.3348, 0.0011, 0.6058], ["C", 0.1678, 0.1684, 0.6052], ["C", 0.3359, 0.5044, 0.6056], ["C", 0.4979, 0.8355, 0.6058], ["C", 0.5033, 0.3358, 0.6066], ["C", 0.6655, 0.6694, 0.6054], ["C", 0.8318, 0.0027, 0.6069], ["C", 0.6674, 0.1704, 0.6072], ["C", 0.8355, 0.504, 0.6061], ["C", 0.0033, 0.8415, 0.6064], ["C", 0.0007, 0.3373, 0.6073], ["Si", 0.1664, 0.667, 0.5636], ["Si", 0.3336, 0.9998, 0.5634], ["Si", 0.1665, 0.1663, 0.5631], ["Si", 0.334, 0.501, 0.5631], ["Si", 0.4993, 0.8337, 0.5633], ["Si", 0.501, 0.3337, 0.5637], ["Si", 0.666, 0.667, 0.563], ["Si", 0.8331, 0.0006, 0.5638], ["Si", 0.6666, 0.1673, 0.5639], ["Si", 0.8337, 0.5001, 0.5635], ["Si", 0.0012, 0.8356, 0.5636], ["Si", 0.9996, 0.3341, 0.5639], ["C", 0.1667, 0.5, 0.5492], ["C", 0.3333, 0.8333, 0.5492], ["C", 0.1667, 1.0, 0.5492], ["C", 0.3333, 0.3333, 0.5492], ["C", 0.5, 0.6667, 0.5492], ["C", 0.5, 0.1667, 0.5492], ["C", 0.6667, 0.5, 0.5492], ["C", 0.8333, 0.8333, 0.5492], ["C", 0.6667, 1.0, 0.5492], ["C", 0.8333, 0.3333, 0.5492], ["C", 0.0, 0.6667, 0.5492], ["C", 0.0, 0.1667, 0.5492], ["Si", 0.1667, 0.5, 0.5063], ["Si", 0.3333, 0.8333, 0.5063], ["Si", 0.1667, 1.0, 0.5063], ["Si", 0.3333, 0.3333, 0.5063], ["Si", 0.5, 0.6667, 0.5063], ["Si", 0.5, 0.1667, 0.5063], ["Si", 0.6667, 0.5, 0.5063], ["Si", 0.8333, 0.8333, 0.5063], ["Si", 0.6667, 1.0, 0.5063], ["Si", 0.8333, 0.3333, 0.5063], ["Si", 0.0, 0.6667, 0.5063], ["Si", 0.0, 0.1667, 0.5063], ["C", 0.1667, 0.6667, 0.492], ["C", 0.3333, 0.0, 0.492], ["C", 0.1667, 0.1667, 0.492], ["C", 0.3333, 0.5, 0.492], ["C", 0.5, 0.8333, 0.492], ["C", 0.5, 0.3333, 0.492], ["C", 0.6667, 0.6667, 0.492], ["C", 0.8333, 0.0, 0.492], ["C", 0.6667, 0.1667, 0.492], ["C", 0.8333, 0.5, 0.492], ["C", 0.0, 0.8333, 0.492], ["C", 0.0, 0.3333, 0.492], ["Si", 0.1667, 0.6667, 0.4493], ["Si", 0.3333, 0.0, 0.4493], ["Si", 0.1667, 0.1667, 0.4493], ["Si", 0.3333, 0.5, 0.4493], ["Si", 0.5, 0.8333, 0.4493], ["Si", 0.5, 0.3333, 0.4493], ["Si", 0.6667, 0.6667, 0.4493], ["Si", 0.8333, 0.0, 0.4493], ["Si", 0.6667, 0.1667, 0.4493], ["Si", 0.8333, 0.5, 0.4493], ["Si", 0.0, 0.8333, 0.4493], ["Si", 0.0, 0.3333, 0.4493], ["C", 1.0, 0.5, 0.4352], ["C", 0.1667, 0.8333, 0.4352], ["C", 0.0, 0.0, 0.4352], ["C", 0.1667, 0.3333, 0.4352], ["C", 0.3333, 0.6667, 0.4352], ["C", 0.3333, 0.1667, 0.4352], ["C", 0.5, 0.5, 0.4352], ["C", 0.6667, 0.8333, 0.4352], ["C", 0.5, 1.0, 0.4352], ["C", 0.6667, 0.3333, 0.4352], ["C", 0.8333, 0.6667, 0.4352], ["C", 0.8333, 0.1667, 0.4352], ["Si", 1.0, 0.5, 0.3923], ["Si", 0.1667, 0.8333, 0.3923], ["Si", 0.0, 0.0, 0.3923], ["Si", 0.1667, 0.3333, 0.3923], ["Si", 0.3333, 0.6667, 0.3923], ["Si", 0.3333, 0.1667, 0.3923], ["Si", 0.5, 0.5, 0.3923], ["Si", 0.6667, 0.8333, 0.3923], ["Si", 0.5, 1.0, 0.3923], ["Si", 0.6667, 0.3333, 0.3923], ["Si", 0.8333, 0.6667, 0.3923], ["Si", 0.8333, 0.1667, 0.3923], ["C", 0.1667, 0.6667, 0.3781], ["C", 0.3333, 0.0, 0.3781], ["C", 0.1667, 0.1667, 0.3781], ["C", 0.3333, 0.5, 0.3781], ["C", 0.5, 0.8333, 0.3781], ["C", 0.5, 0.3333, 0.3781], ["C", 0.6667, 0.6667, 0.3781], ["C", 0.8333, 0.0, 0.3781], ["C", 0.6667, 0.1667, 0.3781], ["C", 0.8333, 0.5, 0.3781], ["C", 0.0, 0.8333, 0.3781], ["C", 0.0, 0.3333, 0.3781], ["H", 0.1667, 0.6667, 0.3538], ["H", 0.3333, 0.0, 0.3538], ["H", 0.1667, 0.1667, 0.3538], ["H", 0.3333, 0.5, 0.3538], ["H", 0.5, 0.8333, 0.3538], ["H", 0.5, 0.3333, 0.3538], ["H", 0.6667, 0.6667, 0.3538], ["H", 0.8333, 0.0, 0.3538], ["H", 0.6667, 0.1667, 0.3538], ["H", 0.8333, 0.5, 0.3538], ["H", 0.0, 0.8333, 0.3538], ["H", 0.0, 0.3333, 0.3538], ["Si", 0.9982, 0.501, 0.9979], ["Si", 0.1627, 0.8337, 0.9988], ["Si", 0.9969, 0.9997, 0.0007], ["Si", 0.1662, 0.3355, 0.9991], ["Si", 0.337, 0.6684, 0.9973], ["Si", 0.333, 0.1695, 0.9998], ["Si", 0.5044, 0.5009, 0.9994], ["Si", 0.6662, 0.8377, 0.0012], ["Si", 0.4972, 0.9985, 0.0007], ["Si", 0.666, 0.3347, 0.0008], ["Si", 0.8357, 0.6696, 0.0015], ["Si", 0.8348, 0.1675, 0.0002], ["C", 0.1671, 0.6675, 0.0117], ["C", 0.3303, 0.0, 0.0136], ["C", 0.1662, 0.1686, 0.0135], ["C", 0.336, 0.5017, 0.0126], ["C", 0.4977, 0.8335, 0.0145], ["C", 0.4994, 0.3337, 0.0146], ["C", 0.6674, 0.6691, 0.0141], ["C", 0.8327, 0.0019, 0.0154], ["C", 0.6655, 0.1662, 0.0135], ["C", 0.834, 0.5006, 0.0143], ["C", 0.0016, 0.8352, 0.0151], ["C", 0.0003, 0.3368, 0.0139], ["Si", 0.1667, 0.6666, 0.0559], ["Si", 0.3323, 0.9996, 0.0567], ["Si", 0.1667, 0.1673, 0.0566], ["Si", 0.3338, 0.5005, 0.0561], ["Si", 0.4992, 0.833, 0.057], ["Si", 0.4996, 0.3334, 0.0571], ["Si", 0.6666, 0.6669, 0.0569], ["Si", 0.8333, 0.0005, 0.0574], ["Si", 0.6665, 0.1664, 0.0568], ["Si", 0.8339, 0.4999, 0.057], ["Si", 0.0008, 0.8338, 0.0573], ["Si", 0.0002, 0.3343, 0.0566], ["C", 0.1667, 0.5, 0.0711], ["C", 0.3333, 0.8333, 0.0711], ["C", 0.1667, 1.0, 0.0711], ["C", 0.3333, 0.3333, 0.0711], ["C", 0.5, 0.6667, 0.0711], ["C", 0.5, 0.1667, 0.0711], ["C", 0.6667, 0.5, 0.0711], ["C", 0.8333, 0.8333, 0.0711], ["C", 0.6667, 1.0, 0.0711], ["C", 0.8333, 0.3333, 0.0711], ["C", 0.0, 0.6667, 0.0711], ["C", 0.0, 0.1667, 0.0711], ["Si", 0.1667, 0.5, 0.114], ["Si", 0.3333, 0.8333, 0.114], ["Si", 0.1667, 1.0, 0.114], ["Si", 0.3333, 0.3333, 0.114], ["Si", 0.5, 0.6667, 0.114], ["Si", 0.5, 0.1667, 0.114], ["Si", 0.6667, 0.5, 0.114], ["Si", 0.8333, 0.8333, 0.114], ["Si", 0.6667, 1.0, 0.114], ["Si", 0.8333, 0.3333, 0.114], ["Si", 0.0, 0.6667, 0.114], ["Si", 0.0, 0.1667, 0.114], ["C", 0.1667, 0.6667, 0.1283], ["C", 0.3333, 0.0, 0.1283], ["C", 0.1667, 0.1667, 0.1283], ["C", 0.3333, 0.5, 0.1283], ["C", 0.5, 0.8333, 0.1283], ["C", 0.5, 0.3333, 0.1283], ["C", 0.6667, 0.6667, 0.1283], ["C", 0.8333, 0.0, 0.1283], ["C", 0.6667, 0.1667, 0.1283], ["C", 0.8333, 0.5, 0.1283], ["C", 0.0, 0.8333, 0.1283], ["C", 0.0, 0.3333, 0.1283], ["Si", 0.1667, 0.6667, 0.171], ["Si", 0.3333, 0.0, 0.171], ["Si", 0.1667, 0.1667, 0.171], ["Si", 0.3333, 0.5, 0.171], ["Si", 0.5, 0.8333, 0.171], ["Si", 0.5, 0.3333, 0.171], ["Si", 0.6667, 0.6667, 0.171], ["Si", 0.8333, 0.0, 0.171], ["Si", 0.6667, 0.1667, 0.171], ["Si", 0.8333, 0.5, 0.171], ["Si", 0.0, 0.8333, 0.171], ["Si", 0.0, 0.3333, 0.171], ["C", 1.0, 0.5, 0.1851], ["C", 0.1667, 0.8333, 0.1851], ["C", 0.0, 0.0, 0.1851], ["C", 0.1667, 0.3333, 0.1851], ["C", 0.3333, 0.6667, 0.1851], ["C", 0.3333, 0.1667, 0.1851], ["C", 0.5, 0.5, 0.1851], ["C", 0.6667, 0.8333, 0.1851], ["C", 0.5, 1.0, 0.1851], ["C", 0.6667, 0.3333, 0.1851], ["C", 0.8333, 0.6667, 0.1851], ["C", 0.8333, 0.1667, 0.1851], ["Si", 1.0, 0.5, 0.228], ["Si", 0.1667, 0.8333, 0.228], ["Si", 0.0, 0.0, 0.228], ["Si", 0.1667, 0.3333, 0.228], ["Si", 0.3333, 0.6667, 0.228], ["Si", 0.3333, 0.1667, 0.228], ["Si", 0.5, 0.5, 0.228], ["Si", 0.6667, 0.8333, 0.228], ["Si", 0.5, 1.0, 0.228], ["Si", 0.6667, 0.3333, 0.228], ["Si", 0.8333, 0.6667, 0.228], ["Si", 0.8333, 0.1667, 0.228], ["C", 0.1667, 0.6667, 0.2422], ["C", 0.3333, 0.0, 0.2422], ["C", 0.1667, 0.1667, 0.2422], ["C", 0.3333, 0.5, 0.2422], ["C", 0.5, 0.8333, 0.2422], ["C", 0.5, 0.3333, 0.2422], ["C", 0.6667, 0.6667, 0.2422], ["C", 0.8333, 0.0, 0.2422], ["C", 0.6667, 0.1667, 0.2422], ["C", 0.8333, 0.5, 0.2422], ["C", 0.0, 0.8333, 0.2422], ["C", 0.0, 0.3333, 0.2422], ["H", 0.1667, 0.6667, 0.2665], ["H", 0.3333, 0.0, 0.2665], ["H", 0.1667, 0.1667, 0.2665], ["H", 0.3333, 0.5, 0.2665], ["H", 0.5, 0.8333, 0.2665], ["H", 0.5, 0.3333, 0.2665], ["H", 0.6667, 0.6667, 0.2665], ["H", 0.8333, 0.0, 0.2665], ["H", 0.6667, 0.1667, 0.2665], ["H", 0.8333, 0.5, 0.2665], ["H", 0.0, 0.8333, 0.2665], ["H", 0.0, 0.3333, 0.2665], ["Zr", 0.1613, 0.6288, 0.6936], ["O", 0.9832, 0.1587, 0.732], ["O", 0.5044, 0.0, 0.6586], ["O", 0.175, 0.8407, 0.6579], ["O", 0.9511, 0.8365, 0.9128], ["O", 0.6762, 0.1851, 0.7443], ["O", 0.4965, 0.4954, 0.6569], ["Zr", 0.9516, 0.1787, 0.8708], ["O", 0.1578, 0.8388, 0.9599], ["O", 0.4433, 0.8853, 0.7608], ["O", 0.772, 0.5294, 0.9147], ["O", 0.4047, 0.9248, 0.9018], ["O", 0.6642, 0.9987, 0.9164], ["O", 0.7448, 0.1054, 0.8591], ["Ta", 0.3215, 0.4606, 0.8809], ["O", 0.0008, 0.6654, 0.7148], ["Ta", 0.186, 0.1024, 0.8438], ["O", 0.3273, 0.1602, 0.7571], ["O", 0.4832, 0.4325, 0.7269], ["O", 0.8103, 0.3696, 0.8302], ["Ta", 0.0105, 0.4546, 0.819], ["O", 0.8529, 0.6769, 0.9651], ["O", 0.1753, 0.4335, 0.7028], ["Zr", 0.6551, 0.9978, 0.758], ["O", 0.8254, 0.287, 0.9031], ["O", 0.1099, 0.7036, 0.9021], ["Zr", 0.4968, 0.7872, 0.9258], ["O", 0.9581, 0.1223, 0.9128], ["O", 0.9791, 0.9863, 0.9647], ["Zr", 0.5429, 0.2805, 0.7498], ["O", 0.6967, 0.833, 0.7541], ["Zr", 0.2868, 0.0101, 0.6887], ["O", 0.2679, 0.2307, 0.8111], ["Zr", 0.8292, 0.925, 0.9319], ["O", 0.4327, 0.6289, 0.7732], ["O", 0.4753, 0.146, 0.7088], ["Zr", 0.2537, 0.7837, 0.866], ["O", 0.7037, 0.394, 0.7171], ["Ta", 0.3473, 0.4382, 0.7966], ["O", 0.9898, 0.0368, 0.8464], ["O", 0.1743, 0.5872, 0.7421], ["O", 0.5214, 0.2119, 0.9152], ["O", 0.3304, 0.8313, 0.7021], ["O", 0.5566, 0.2235, 0.7939], ["Ta", 0.5896, 0.4115, 0.9319], ["O", 0.65, 0.9909, 0.7075], ["O", 0.6626, 0.8497, 0.9645], ["O", 0.34, 0.1679, 0.9623], ["O", 0.3561, 0.6781, 0.9605], ["O", 0.6373, 0.8276, 0.6565], ["Ta", 0.0031, 0.7798, 0.7525], ["O", 0.3771, 0.4871, 0.839], ["O", 0.1284, 0.7511, 0.7769], ["Zr", 0.3663, 0.435, 0.6924], ["O", 0.1189, 0.9414, 0.7213], ["O", 0.5321, 0.138, 0.8573], ["O", 0.156, 0.3401, 0.9623], ["O", 0.662, 0.3443, 0.9639], ["Zr", 0.9967, 0.3259, 0.9363], ["Ta", 0.6402, 0.1341, 0.8942], ["Ta", 0.6191, 0.6361, 0.7476], ["O", 0.3309, 0.6699, 0.6581], ["O", 0.9441, 0.3905, 0.7766], ["O", 0.649, 0.7539, 0.912], ["O", 0.5258, 0.4638, 0.7812], ["O", 0.183, 0.3351, 0.6551], ["O", 0.9168, 0.3309, 0.7104], ["Ta", 0.6529, 0.183, 0.8232], ["O", 0.2156, 0.2037, 0.7043], ["Ta", 0.9627, 0.6868, 0.9289], ["Ta", 0.0504, 0.3802, 0.7438], ["O", 0.457, 0.4454, 0.9045], ["O", 0.8331, 0.6813, 0.6541], ["Zr", 0.81, 0.563, 0.6897], ["O", 0.3313, 0.1549, 0.6558], ["O", 0.348, 0.797, 0.821], ["O", 0.7017, 0.0638, 0.8006], ["O", 0.5259, 0.4958, 0.9624], ["Ta", 0.5077, 0.8284, 0.6861], ["Ta", 0.3043, 0.7244, 0.7821], ["O", 0.4791, 0.9872, 0.9629], ["O", 0.008, 0.5282, 0.6593], ["Zr", 0.0184, 0.2032, 0.6844], ["O", 0.3617, 0.6578, 0.8872], ["O", 0.1952, 0.3262, 0.7628], ["O", 0.2212, 0.9503, 0.8533], ["O", 0.9998, 0.0368, 0.6583], ["O", 0.2048, 0.5216, 0.7992], ["O", 0.0844, 0.6188, 0.8425], ["O", 0.9925, 0.4995, 0.9596], ["O", 0.7271, 0.6668, 0.7113], ["O", 0.1266, 0.3864, 0.8955], ["Zr", 0.3422, 0.01, 0.938], ["Zr", 0.6881, 0.208, 0.6957], ["O", 0.8366, 0.1788, 0.6593], ["O", 0.6931, 0.3516, 0.6593], ["O", 0.8094, 0.6569, 0.764], ["O", 0.2387, 0.237, 0.8737], ["O", 0.4744, 0.6637, 0.7092], ["Ta", 0.147, 0.1213, 0.7455], ["O", 0.0229, 0.9548, 0.7705], ["O", 0.0491, 0.3246, 0.8371], ["O", 0.8444, 0.1729, 0.9633]]}, "structure_after_r2scan": {"lattice_angstrom": [[9.228, 5.328, 0.0], [-9.228, 5.328, 0.0], [0.0, 0.0, 44.18]], "sites_fractional": [["Si", 0.0018, 0.5053, 0.622], ["Si", 0.1678, 0.8357, 0.6206], ["Si", 0.0004, 0.0037, 0.6212], ["Si", 0.1709, 0.3328, 0.6185], ["Si", 0.3316, 0.6663, 0.6195], ["Si", 0.3352, 0.1659, 0.6195], ["Si", 0.5013, 0.4994, 0.6199], ["Si", 0.6632, 0.8313, 0.6193], ["Si", 0.5009, 0.9999, 0.6209], ["Si", 0.6716, 0.3361, 0.6216], ["Si", 0.8337, 0.6701, 0.6189], ["Si", 0.8331, 0.1667, 0.6213], ["C", 0.1662, 0.6677, 0.6064], ["C", 0.3354, 0.9996, 0.6059], ["C", 0.1681, 0.1658, 0.6053], ["C", 0.3352, 0.5017, 0.6057], ["C", 0.498, 0.8333, 0.6057], ["C", 0.5036, 0.3338, 0.6066], ["C", 0.6657, 0.6669, 0.6055], ["C", 0.8319, 0.0, 0.6067], ["C", 0.6677, 0.1677, 0.6072], ["C", 0.8354, 0.5017, 0.6064], ["C", 0.0018, 0.8374, 0.6066], ["C", 0.001, 0.3354, 0.6076], ["Si", 0.1661, 0.6667, 0.5635], ["Si", 0.3337, 0.9996, 0.5634], ["Si", 0.1667, 0.1658, 0.5631], ["Si", 0.3339, 0.5005, 0.5631], ["Si", 0.4992, 0.8334, 0.5632], ["Si", 0.5011, 0.3333, 0.5636], ["Si", 0.6661, 0.6665, 0.5631], ["Si", 0.8331, 0.0, 0.5637], ["Si", 0.6667, 0.1668, 0.5638], ["Si", 0.8338, 0.4998, 0.5636], ["Si", 0.0007, 0.8347, 0.5636], ["Si", 0.9997, 0.3339, 0.5639], ["C", 0.1667, 0.5, 0.5492], ["C", 0.3333, 0.8333, 0.5492], ["C", 0.1667, 1.0, 0.5492], ["C", 0.3333, 0.3333, 0.5492], ["C", 0.5, 0.6667, 0.5492], ["C", 0.5, 0.1667, 0.5492], ["C", 0.6667, 0.5, 0.5492], ["C", 0.8333, 0.8333, 0.5492], ["C", 0.6667, 1.0, 0.5492], ["C", 0.8333, 0.3333, 0.5492], ["C", 0.0, 0.6667, 0.5492], ["C", 0.0, 0.1667, 0.5492], ["Si", 0.1667, 0.5, 0.5063], ["Si", 0.3333, 0.8333, 0.5063], ["Si", 0.1667, 1.0, 0.5063], ["Si", 0.3333, 0.3333, 0.5063], ["Si", 0.5, 0.6667, 0.5063], ["Si", 0.5, 0.1667, 0.5063], ["Si", 0.6667, 0.5, 0.5063], ["Si", 0.8333, 0.8333, 0.5063], ["Si", 0.6667, 1.0, 0.5063], ["Si", 0.8333, 0.3333, 0.5063], ["Si", 0.0, 0.6667, 0.5063], ["Si", 0.0, 0.1667, 0.5063], ["C", 0.1667, 0.6667, 0.492], ["C", 0.3333, 0.0, 0.492], ["C", 0.1667, 0.1667, 0.492], ["C", 0.3333, 0.5, 0.492], ["C", 0.5, 0.8333, 0.492], ["C", 0.5, 0.3333, 0.492], ["C", 0.6667, 0.6667, 0.492], ["C", 0.8333, 0.0, 0.492], ["C", 0.6667, 0.1667, 0.492], ["C", 0.8333, 0.5, 0.492], ["C", 0.0, 0.8333, 0.492], ["C", 0.0, 0.3333, 0.492], ["Si", 0.1667, 0.6667, 0.4493], ["Si", 0.3333, 0.0, 0.4493], ["Si", 0.1667, 0.1667, 0.4493], ["Si", 0.3333, 0.5, 0.4493], ["Si", 0.5, 0.8333, 0.4493], ["Si", 0.5, 0.3333, 0.4493], ["Si", 0.6667, 0.6667, 0.4493], ["Si", 0.8333, 0.0, 0.4493], ["Si", 0.6667, 0.1667, 0.4493], ["Si", 0.8333, 0.5, 0.4493], ["Si", 0.0, 0.8333, 0.4493], ["Si", 0.0, 0.3333, 0.4493], ["C", 1.0, 0.5, 0.4352], ["C", 0.1667, 0.8333, 0.4352], ["C", 0.0, 0.0, 0.4352], ["C", 0.1667, 0.3333, 0.4352], ["C", 0.3333, 0.6667, 0.4352], ["C", 0.3333, 0.1667, 0.4352], ["C", 0.5, 0.5, 0.4352], ["C", 0.6667, 0.8333, 0.4352], ["C", 0.5, 1.0, 0.4352], ["C", 0.6667, 0.3333, 0.4352], ["C", 0.8333, 0.6667, 0.4352], ["C", 0.8333, 0.1667, 0.4352], ["Si", 1.0, 0.5, 0.3923], ["Si", 0.1667, 0.8333, 0.3923], ["Si", 0.0, 0.0, 0.3923], ["Si", 0.1667, 0.3333, 0.3923], ["Si", 0.3333, 0.6667, 0.3923], ["Si", 0.3333, 0.1667, 0.3923], ["Si", 0.5, 0.5, 0.3923], ["Si", 0.6667, 0.8333, 0.3923], ["Si", 0.5, 1.0, 0.3923], ["Si", 0.6667, 0.3333, 0.3923], ["Si", 0.8333, 0.6667, 0.3923], ["Si", 0.8333, 0.1667, 0.3923], ["C", 0.1667, 0.6667, 0.3781], ["C", 0.3333, 0.0, 0.3781], ["C", 0.1667, 0.1667, 0.3781], ["C", 0.3333, 0.5, 0.3781], ["C", 0.5, 0.8333, 0.3781], ["C", 0.5, 0.3333, 0.3781], ["C", 0.6667, 0.6667, 0.3781], ["C", 0.8333, 0.0, 0.3781], ["C", 0.6667, 0.1667, 0.3781], ["C", 0.8333, 0.5, 0.3781], ["C", 0.0, 0.8333, 0.3781], ["C", 0.0, 0.3333, 0.3781], ["H", 0.1667, 0.6667, 0.3538], ["H", 0.3333, 0.0, 0.3538], ["H", 0.1667, 0.1667, 0.3538], ["H", 0.3333, 0.5, 0.3538], ["H", 0.5, 0.8333, 0.3538], ["H", 0.5, 0.3333, 0.3538], ["H", 0.6667, 0.6667, 0.3538], ["H", 0.8333, 0.0, 0.3538], ["H", 0.6667, 0.1667, 0.3538], ["H", 0.8333, 0.5, 0.3538], ["H", 0.0, 0.8333, 0.3538], ["H", 0.0, 0.3333, 0.3538], ["Si", 0.9969, 0.4984, 0.9981], ["Si", 0.1621, 0.8311, 0.999], ["Si", 0.9956, 0.9966, 0.0005], ["Si", 0.1649, 0.3329, 0.9991], ["Si", 0.3354, 0.6652, 0.9981], ["Si", 0.3331, 0.1672, 0.9995], ["Si", 0.5026, 0.4976, 0.9997], ["Si", 0.6647, 0.8346, 0.0013], ["Si", 0.4965, 0.9958, 0.001], ["Si", 0.665, 0.3317, 0.0014], ["Si", 0.8346, 0.6672, 0.0017], ["Si", 0.8336, 0.1653, 0.0006], ["C", 0.166, 0.6651, 0.0119], ["C", 0.3299, 0.9981, 0.0137], ["C", 0.1655, 0.166, 0.0131], ["C", 0.3345, 0.4986, 0.0128], ["C", 0.4971, 0.8311, 0.0147], ["C", 0.4985, 0.3313, 0.0149], ["C", 0.6663, 0.6667, 0.014], ["C", 0.8317, 0.9995, 0.0152], ["C", 0.6647, 0.1639, 0.0138], ["C", 0.8329, 0.4986, 0.0143], ["C", 0.0006, 0.833, 0.015], ["C", 0.9994, 0.3346, 0.014], ["Si", 0.1664, 0.6662, 0.056], ["Si", 0.3321, 0.9993, 0.0568], ["Si", 0.1665, 0.1667, 0.0564], ["Si", 0.3336, 0.4997, 0.0562], ["Si", 0.4991, 0.8327, 0.0571], ["Si", 0.4992, 0.3329, 0.0572], ["Si", 0.6664, 0.6665, 0.057], ["Si", 0.8331, 0.0, 0.0573], ["Si", 0.6663, 0.1659, 0.0569], ["Si", 0.8337, 0.4996, 0.057], ["Si", 0.0006, 0.8335, 0.0572], ["Si", 0.0, 0.334, 0.0567], ["C", 0.1667, 0.5, 0.0711], ["C", 0.3333, 0.8333, 0.0711], ["C", 0.1667, 1.0, 0.0711], ["C", 0.3333, 0.3333, 0.0711], ["C", 0.5, 0.6667, 0.0711], ["C", 0.5, 0.1667, 0.0711], ["C", 0.6667, 0.5, 0.0711], ["C", 0.8333, 0.8333, 0.0711], ["C", 0.6667, 1.0, 0.0711], ["C", 0.8333, 0.3333, 0.0711], ["C", 0.0, 0.6667, 0.0711], ["C", 0.0, 0.1667, 0.0711], ["Si", 0.1667, 0.5, 0.114], ["Si", 0.3333, 0.8333, 0.114], ["Si", 0.1667, 1.0, 0.114], ["Si", 0.3333, 0.3333, 0.114], ["Si", 0.5, 0.6667, 0.114], ["Si", 0.5, 0.1667, 0.114], ["Si", 0.6667, 0.5, 0.114], ["Si", 0.8333, 0.8333, 0.114], ["Si", 0.6667, 1.0, 0.114], ["Si", 0.8333, 0.3333, 0.114], ["Si", 0.0, 0.6667, 0.114], ["Si", 0.0, 0.1667, 0.114], ["C", 0.1667, 0.6667, 0.1283], ["C", 0.3333, 0.0, 0.1283], ["C", 0.1667, 0.1667, 0.1283], ["C", 0.3333, 0.5, 0.1283], ["C", 0.5, 0.8333, 0.1283], ["C", 0.5, 0.3333, 0.1283], ["C", 0.6667, 0.6667, 0.1283], ["C", 0.8333, 0.0, 0.1283], ["C", 0.6667, 0.1667, 0.1283], ["C", 0.8333, 0.5, 0.1283], ["C", 0.0, 0.8333, 0.1283], ["C", 0.0, 0.3333, 0.1283], ["Si", 0.1667, 0.6667, 0.171], ["Si", 0.3333, 0.0, 0.171], ["Si", 0.1667, 0.1667, 0.171], ["Si", 0.3333, 0.5, 0.171], ["Si", 0.5, 0.8333, 0.171], ["Si", 0.5, 0.3333, 0.171], ["Si", 0.6667, 0.6667, 0.171], ["Si", 0.8333, 0.0, 0.171], ["Si", 0.6667, 0.1667, 0.171], ["Si", 0.8333, 0.5, 0.171], ["Si", 0.0, 0.8333, 0.171], ["Si", 0.0, 0.3333, 0.171], ["C", 1.0, 0.5, 0.1851], ["C", 0.1667, 0.8333, 0.1851], ["C", 0.0, 0.0, 0.1851], ["C", 0.1667, 0.3333, 0.1851], ["C", 0.3333, 0.6667, 0.1851], ["C", 0.3333, 0.1667, 0.1851], ["C", 0.5, 0.5, 0.1851], ["C", 0.6667, 0.8333, 0.1851], ["C", 0.5, 1.0, 0.1851], ["C", 0.6667, 0.3333, 0.1851], ["C", 0.8333, 0.6667, 0.1851], ["C", 0.8333, 0.1667, 0.1851], ["Si", 1.0, 0.5, 0.228], ["Si", 0.1667, 0.8333, 0.228], ["Si", 0.0, 0.0, 0.228], ["Si", 0.1667, 0.3333, 0.228], ["Si", 0.3333, 0.6667, 0.228], ["Si", 0.3333, 0.1667, 0.228], ["Si", 0.5, 0.5, 0.228], ["Si", 0.6667, 0.8333, 0.228], ["Si", 0.5, 1.0, 0.228], ["Si", 0.6667, 0.3333, 0.228], ["Si", 0.8333, 0.6667, 0.228], ["Si", 0.8333, 0.1667, 0.228], ["C", 0.1667, 0.6667, 0.2422], ["C", 0.3333, 0.0, 0.2422], ["C", 0.1667, 0.1667, 0.2422], ["C", 0.3333, 0.5, 0.2422], ["C", 0.5, 0.8333, 0.2422], ["C", 0.5, 0.3333, 0.2422], ["C", 0.6667, 0.6667, 0.2422], ["C", 0.8333, 0.0, 0.2422], ["C", 0.6667, 0.1667, 0.2422], ["C", 0.8333, 0.5, 0.2422], ["C", 0.0, 0.8333, 0.2422], ["C", 0.0, 0.3333, 0.2422], ["H", 0.1667, 0.6667, 0.2665], ["H", 0.3333, 0.0, 0.2665], ["H", 0.1667, 0.1667, 0.2665], ["H", 0.3333, 0.5, 0.2665], ["H", 0.5, 0.8333, 0.2665], ["H", 0.5, 0.3333, 0.2665], ["H", 0.6667, 0.6667, 0.2665], ["H", 0.8333, 0.0, 0.2665], ["H", 0.6667, 0.1667, 0.2665], ["H", 0.8333, 0.5, 0.2665], ["H", 0.0, 0.8333, 0.2665], ["H", 0.0, 0.3333, 0.2665], ["Zr", 0.1687, 0.6183, 0.6942], ["O", 0.9841, 0.1412, 0.7324], ["O", 0.5061, 0.9958, 0.6588], ["O", 0.1754, 0.842, 0.6577], ["O", 0.9456, 0.8207, 0.9128], ["O", 0.6736, 0.1673, 0.7443], ["O", 0.4965, 0.4903, 0.6568], ["Zr", 0.9706, 0.1522, 0.8692], ["O", 0.1583, 0.8349, 0.9604], ["O", 0.4535, 0.8681, 0.7624], ["O", 0.7546, 0.5163, 0.9156], ["O", 0.3794, 0.8889, 0.9044], ["O", 0.6543, 0.9903, 0.917], ["O", 0.7664, 0.1095, 0.8612], ["Ta", 0.3148, 0.4417, 0.8803], ["O", 0.0055, 0.6487, 0.7155], ["Ta", 0.1879, 0.0758, 0.8415], ["O", 0.3293, 0.1459, 0.7565], ["O", 0.4887, 0.4253, 0.7271], ["O", 0.8089, 0.3525, 0.8291], ["Ta", 0.0095, 0.4345, 0.8184], ["O", 0.8498, 0.6723, 0.965], ["O", 0.1766, 0.4167, 0.7037], ["Zr", 0.6649, 0.9842, 0.758], ["O", 0.8211, 0.2958, 0.9067], ["O", 0.0905, 0.6717, 0.9019], ["Zr", 0.4895, 0.7774, 0.9267], ["O", 0.9424, 0.1072, 0.9126], ["O", 0.9762, 0.981, 0.9644], ["Zr", 0.545, 0.263, 0.7499], ["O", 0.6968, 0.8126, 0.7548], ["Zr", 0.2851, 0.0065, 0.688], ["O", 0.2714, 0.2111, 0.8102], ["Zr", 0.8237, 0.9089, 0.9321], ["O", 0.4369, 0.6092, 0.7742], ["O", 0.4762, 0.1338, 0.7086], ["Zr", 0.2454, 0.7574, 0.8672], ["O", 0.7071, 0.3804, 0.717], ["Ta", 0.3499, 0.4196, 0.7962], ["O", 0.9913, 0.0051, 0.8432], ["O", 0.1815, 0.5721, 0.7429], ["O", 0.5166, 0.195, 0.9147], ["O", 0.3293, 0.8224, 0.7023], ["O", 0.5551, 0.199, 0.7942], ["Ta", 0.5748, 0.3906, 0.9332], ["O", 0.6516, 0.9772, 0.7078], ["O", 0.6589, 0.8422, 0.9644], ["O", 0.3458, 0.1671, 0.9619], ["O", 0.352, 0.6707, 0.9612], ["O", 0.6378, 0.822, 0.6561], ["Ta", 0.0084, 0.7633, 0.7526], ["O", 0.3755, 0.4637, 0.8389], ["O", 0.1359, 0.7382, 0.7768], ["Zr", 0.3686, 0.4208, 0.6922], ["O", 0.1175, 0.9251, 0.7216], ["O", 0.5361, 0.116, 0.8576], ["O", 0.153, 0.3365, 0.9622], ["O", 0.6586, 0.3345, 0.9644], ["Zr", 0.9919, 0.3171, 0.9362], ["Ta", 0.6537, 0.1355, 0.8945], ["Ta", 0.6328, 0.6177, 0.7492], ["O", 0.3272, 0.6667, 0.6573], ["O", 0.9451, 0.3744, 0.776], ["O", 0.6422, 0.7443, 0.9119], ["O", 0.5308, 0.4434, 0.7817], ["O", 0.1809, 0.3276, 0.6554], ["O", 0.9167, 0.3126, 0.7108], ["Ta", 0.6557, 0.1632, 0.823], ["O", 0.2155, 0.1852, 0.7043], ["Ta", 0.9494, 0.6656, 0.9288], ["Ta", 0.0534, 0.3638, 0.7437], ["O", 0.4397, 0.4177, 0.9051], ["O", 0.8305, 0.6721, 0.6551], ["Zr", 0.8174, 0.5472, 0.6885], ["O", 0.3373, 0.1574, 0.6561], ["O", 0.3458, 0.7735, 0.8219], ["O", 0.7105, 0.0467, 0.8011], ["O", 0.5211, 0.4875, 0.9626], ["Ta", 0.5068, 0.82, 0.6854], ["Ta", 0.3096, 0.706, 0.7824], ["O", 0.4769, 0.9805, 0.9634], ["O", 0.0072, 0.5241, 0.6601], ["Zr", 0.0177, 0.1904, 0.6841], ["O", 0.3547, 0.6352, 0.8875], ["O", 0.1951, 0.3079, 0.7633], ["O", 0.2238, 0.9281, 0.854], ["O", 0.0006, 0.0274, 0.6581], ["O", 0.2066, 0.5022, 0.7997], ["O", 0.0801, 0.5952, 0.8428], ["O", 0.9882, 0.4946, 0.9599], ["O", 0.7379, 0.6522, 0.713], ["O", 0.1206, 0.3625, 0.8946], ["Zr", 0.3395, 0.9992, 0.9379], ["Zr", 0.6865, 0.1931, 0.6951], ["O", 0.8378, 0.1711, 0.6592], ["O", 0.6941, 0.3433, 0.6593], ["O", 0.8164, 0.6393, 0.7665], ["O", 0.2201, 0.2072, 0.8717], ["O", 0.462, 0.6493, 0.7063], ["Ta", 0.1463, 0.1031, 0.7458], ["O", 0.0288, 0.9379, 0.7715], ["O", 0.045, 0.3019, 0.8361], ["O", 0.8423, 0.1707, 0.9637]]}, "definitions": "The barrier for holes is the channel's valence edge less the insulator's, and that for electrons is the insulator's conduction edge less the channel's. By our own rule, the glass's valence edge passes over one filled level for every 20 anions, which in oxides usually puts it 0.2 to 0.7 eV under the highest, and with nitrogen can put it further. Its conduction edge passes over up to as many empty levels that are spread over fewer than ten atoms.", "run_times": ["r²SCAN and HSE06 on the channel's crystal (8 atoms): 8 s on 16 vCPUs (Intel Xeon).", "melt, quench and vibrations of the glass with PET-MAD, 6 runs (104 atoms): 978 to 2,252 s each on 4 vCPUs (AMD EPYC, Intel Xeon).", "r²SCAN relaxation of the glass in the DFT code, 6 runs (104 atoms): 138 to 628 s each on 16 vCPUs (AMD EPYC, Intel Xeon).", "levels of the glass in the DFT code, once with HSE06 and twice with dielectric-dependent PBE0, 6 runs (104 atoms): 210 to 450 s each on 16 vCPUs (AMD EPYC).", "melt and quench of the insulator on the channel with PET-MAD, 10 runs (271 atoms): 586 to 1,545 s each on 16 vCPUs (AMD EPYC, Intel Xeon).", "r²SCAN relaxation of the stack in the DFT code, 10 runs (367 atoms): 159 to 639 s each on 16 vCPUs (AMD EPYC, Intel Xeon)."]}